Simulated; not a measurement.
{"step": "CH2C* → CHC* + H*", "face": "δ-Ni₂Si(100)", "about": "Part of a network of reactions for the thermal atomic layer deposition of Ni2Si on itself. The slab was cut from the crystal at rev-vdW-DF2's lattice (a = 5.016, b = 3.715, c = 7.040 Å), and is 6.9 Å thick, with its lowest 44% of atoms held and Ni outermost. In rev-vdW-DF2 it had the lowest surface energy, by only 1 to 3%, of 57 endings of 9 low-index faces that aren't polar, each in its smallest cell, at chemical potentials midway between those of the film's equilibria with its two neighbouring solids. In rev-vdW-DF2's tests of this slab with Cl, CO and an adatom, a finer k-mesh than the energies' moved an energy of adsorption by up to 0.007 eV (0.5%), a wider cell (where the site was the same) by 0.009 eV (0.7%), and more held layers by 0.07 eV (5.0%), where the percentages are of those energies' mean size. The film is taken to be this form of the crystal, though it may grow in another, or be amorphous.", "method": "Plane-wave PAW DFT in our DFT code. rev-vdW-DF2 made the structures and vibrations, from starts that learned potentials proposed, and r²SCAN+rVV10, optB88-vdW and RPBE are single points on those structures. optB88-vdW is close kin to rev-vdW-DF2, so their agreement shows little, and RPBE has no dispersion, so it binds large fragments too weakly. A star marks what is adsorbed. Each fragment is alone in its cell on a clean face, where a film that grows is crowded and rough. Energies are electronic, with no zero-point energy unless they say so. The slab is Ni48Si24, with its lowest 32 atoms held, in a cell of 1.05 nm² by 22.5 Å, with a dipole correction. Its k-mesh is 2×2 shifted for structures and 3×3 for energies, which are extrapolated from a Gaussian smearing of 0.2 eV. Each energy had a search for lower electronic states. rev-vdW-DF2's also tested for a magnet, and the other methods have spin only where it found one. Wavenumbers are with the slab held still, so by the reduced mass the stretch of a bond to one of its atoms is too low, by up to about half where that atom is much the lighter. Reactants and products are each at their lowest found, and apart, from runs that aren't among those timed here. Atoms count as bonded within 1.22 times the sum of their covalent radii plus 0.1 Å, and hollows of different stacking aren't told apart.", "search": "The learned potential PET-MAD began 18 scans and 40 guesses with the bonds half made, and refined the lowest, which it also tried at 24 other places. Another learned potential climbed from 32 copies of the lowest tops. DFT tried 4 of the lowest paths, and a lower one may exist. Moves between sites and conformers are taken to be faster than the step. One calculator jumped between all these structures, which is the likely cause of any warning on its trajectory's energy.", "known_errors": ["Against 15 barriers of small molecules on Ru, Rh, Ir and NiAl, derived from measurements (three are those of functionals that match molecular beams, one of them RPBE), the mean absolute error was 0.41 eV (46% of the mean size) in rev-vdW-DF2, 0.50 (55%) in r²SCAN+rVV10, 0.35 (39%) in optB88-vdW and 0.16 (18%) in RPBE. On average rev-vdW-DF2 put the 7 from the gas 0.56 eV (77%) too low, the 5 splittings on the surface 0.29 eV (31%) too low and the 3 recombinations 0.28 eV (22%) too high. In rev-vdW-DF2, 29 differences between them of over 0.2 eV (0.87 on average) were 58% off, and 86% had the right sign. So rev-vdW-DF2 missed our pass mark (0.2 eV and 25%, with differences under 50% off and 85% right in sign). RPBE met it. Trends between faces are barely tested. No measured case had a halogen, a precursor or a large ligand, or was on Mo or a silicide.", "A random 162 steps were searched again on PET-MAD alone, about three times as hard and from another seed. In rev-vdW-DF2 its top was over 0.1 eV lower (about 14% of a typical barrier) in 24, and that much higher in 11. Only 10 of the lower ones were converged saddles that lead to the products, and those were at most 0.5 eV lower.", "As a test of the program alone, VASP made r²SCAN+rVV10 single points on the same structures for 1099 steps of smaller fragments without spin. Its barriers differed from our DFT code's by a mean 0.004 eV (0.6% of their mean size), and by at most 0.03."], "outcome": "The top is a saddle that was converged on DFT's forces, with a negative curvature along its mode. DFT relaxations from its two sides gave the structures before and after it. Those could stop at 0.05 eV/Å, so either may be a shelf and no true minimum.", "top_above_the_reactants_eV": {"rev-vdW-DF2": 1.16, "r²SCAN+rVV10": 1.19, "optB88-vdW": 1.17, "RPBE": 1.16, "range": "0.03 eV, 3% of their mean size (0.03 eV without RPBE)"}, "reaction_energy_eV": {"rev-vdW-DF2": 0.62, "r²SCAN+rVV10": 0.65, "optB88-vdW": 0.6, "RPBE": 0.57, "range": "0.08 eV, 13% of their mean size (0.05 eV without RPBE)", "signs": "agree"}, "rates": {"about": "By transition-state theory, at kT/h over the highest in free energy of the top and the two sides, with no tunnelling, diffusion or count of equivalent paths. Where two fragments meet, a constant is per site, and is to be multiplied by both coverages. The adsorbate's atoms vibrate harmonically on a rigid slab, with imaginary modes and those under 50 cm⁻¹ raised to that, which understates the entropy of what is loosely bound.", "°C": [200, 300, 400], "forward": {"rev-vdW-DF2_zero_point_change_to_the_top_eV": -0.16, "rev-vdW-DF2_prefactor_over_the_top_at_300_°C_per_s": "2.9e+13", "log10_rate_constant_per_s": {"rev-vdW-DF2": [2.7, 4.7, 6.1], "r²SCAN+rVV10": [2.5, 4.5, 5.9], "optB88-vdW": [2.6, 4.6, 6.0], "RPBE": [2.7, 4.7, 6.1], "range": [0.2, 0.2, 0.2], "range_without_RPBE": [0.2, 0.2, 0.2]}}, "backward": {"rev-vdW-DF2_zero_point_change_to_the_top_eV": -0.01, "rev-vdW-DF2_prefactor_over_the_top_at_300_°C_per_s": "8.2e+12", "log10_rate_constant_per_s": {"rev-vdW-DF2": [7.1, 8.2, 8.9], "r²SCAN+rVV10": [7.3, 8.3, 9.0], "optB88-vdW": [6.9, 8.0, 8.8], "RPBE": [6.7, 7.8, 8.6], "range": [0.6, 0.5, 0.4], "range_without_RPBE": [0.4, 0.3, 0.2]}}}, "in_rev-vdW-DF2": {"apart": {"CH2C*": "C to 3 Ni and 1 Si; C to 1 Ni", "CHC*": "C to 2 Ni; C to 1 Ni", "H*": "H to 2 Ni"}, "along_the_path": {"before": {"eV_against_the_top_on_the_structures_mesh": -1.14, "parting_C2–H4_Å": 1.1, "bonded": "C to 3 Ni and 1 Si; C to 1 Ni"}, "top": {"eV_against_the_top_on_the_structures_mesh": 0.0, "parting_C2–H4_Å": 1.68, "bonded": "C to 2 Ni; C to 1 Ni; H to 1 Ni"}, "after": {"eV_against_the_top_on_the_structures_mesh": -0.29, "parting_C2–H4_Å": 3.19, "bonded": "C to 2 Ni; C to 1 Ni; H to 2 Ni"}}, "at_the_top": {"bonds_to_the_slab_Å": {"C1–Ni(s)": [1.83, 2.21], "C2–Ni(s)": [1.97], "H4–Ni(s)": [1.48]}, "own_bonds_Å": {"C1–C2": 1.29, "C2–H3": 1.08}, "bader_charge_e": -0.51, "bader_charges_e": {"C1": -0.38, "C2": -0.21, "H3": 0.12, "H4": -0.04}, "work_function_eV": {"clean": 4.95, "with_it": 4.73}, "d_band_centre_of_the_bonded_atoms_when_clean_eV": -1.33, "largest_move_of_a_slab_atom_Å": 0.34, "wavenumbers_cm-1": "653i 100 232 275 302 369 460 570 986 1611 1961 3189", "structure_Å": "C1 0.00 0.00 1.10; C2 -0.83 0.64 1.85; H3 -1.07 0.72 2.91; H4 -2.04 1.72 1.42; Ni(s) 1.13 -0.99 0.05; Ni(s) -1.42 1.38 0.12"}}, "run_times": ["a search for a fragment's poses with the learned potential PET-MAD (76 atoms): 250 s on 16 vCPUs (AMD EPYC).", "a search for a step's saddles with the learned potential PET-MAD (76 atoms): 553 s on 16 vCPUs (AMD EPYC).", "rev-vdW-DF2 search for a saddle and its ends in our DFT code, with the learned potential PET-MAD choosing the steps, 2 runs (76 atoms): 440 to 1,298 s each on 16 vCPUs (AMD EPYC).", "rev-vdW-DF2 relaxation of a slab in our DFT code (72 atoms): 23 s on 16 vCPUs (AMD EPYC).", "rev-vdW-DF2 single point on a slab in our DFT code, with a search for lower electronic states, 3 runs (72 to 76 atoms): 21 to 629 s each on 16 vCPUs (AMD EPYC, Intel Xeon).", "r²SCAN+rVV10 single point on a slab in our DFT code, with a search for lower electronic states, 2 runs (72 to 76 atoms): 89 to 190 s each on 16 vCPUs (AMD EPYC).", "optB88-vdW single point on a slab in our DFT code, with a search for lower electronic states, 2 runs (72 to 76 atoms): 32 to 40 s each on 16 vCPUs (AMD EPYC).", "RPBE single point on a slab in our DFT code, with a search for lower electronic states, 2 runs (72 to 76 atoms): 26 to 34 s each on 16 vCPUs (AMD EPYC).", "searches for saddles and their ends with a learned potential, and not DFT (76 atoms): 16 s on one shared H100.", "rev-vdW-DF2 force constants of an adsorbate by finite differences in our DFT code (76 atoms): 258 s on 16 vCPUs (AMD EPYC)."]}